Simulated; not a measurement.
{"formula": "K2Sr3I8", "space_group": "C2/m", "property": "electric field gradients and quadrupole couplings", "method": {"name": "r²SCAN+rVV10", "program": "dft", "known_error": "In our tests on 74 crystals, 83 quadrupole couplings of various elements lay typically 10% from the measured ones, and within 25% four times in five, though small ones can be far off."}, "notes": ["The gradients are for atoms at rest. Vzz is the tensor's principal value of largest size. A coupling is the size of eQVzz/h, for the isotope's tabulated quadrupole moment Q (Stone, IAEA, INDC(NDS)-0833, 2021). A site's number counts its element's sites in the structure's order.", "Spin–orbit coupling is left out, which can move the gradients at and beside I. In our tests it moved some heavy elements' by next to nothing, and Bi's in Bi₂Se₃ by over half.", "The remaining notes are on the crystal's structure and ground state.", "The gap of a halide in r²SCAN+rVV10 is typically 25 to 35% too narrow, by our tests.", "With spin–orbit coupling a gap in r²SCAN+rVV10 is usually too narrow, so it needn't be nearer the real one than the gap without."], "structure": {"cell": {"a": 17.242, "b": 9.481, "c": 8.135, "beta": 108.51}, "sites": [["K", "4i", 0.2616, 0, 0.8404], ["Sr", "2a", 0, 0, 0], ["Sr", "4h", 0, 0.2603, 0.5], ["I", "4i", 0.1112, 0, 0.4121], ["I", "4i", 0.3802, 0, 0.5653], ["I", "8j", 0.1144, 0.2381, 0.9051]], "relaxed_in": "r²SCAN+rVV10", "starting_structure": "a calculated one from the Alexandria database"}, "values": {"sites": {"K": {"Vzz_1e21_V_per_m2": -0.7, "asymmetry": 0.41, "isotope": "39K", "quadrupole_coupling_size_MHz": 1.03, "highest_NQR_line_MHz": 0.527}, "Sr1": {"Vzz_1e21_V_per_m2": 1.92, "asymmetry": 0.33, "isotope": "87Sr", "quadrupole_coupling_size_MHz": 14.2, "highest_NQR_line_MHz": 2.34}, "Sr2": {"Vzz_1e21_V_per_m2": 0.58, "asymmetry": 0.34, "isotope": "87Sr", "quadrupole_coupling_size_MHz": 4.29, "highest_NQR_line_MHz": 0.708}, "I1": {"Vzz_1e21_V_per_m2": -3.48, "asymmetry": 0.7, "Vzz_axis": "at 90° to its shortest bond (to Sr)", "isotope": "127I", "quadrupole_coupling_size_MHz": 57.9, "highest_NQR_line_MHz": 16.1}, "I2": {"Vzz_1e21_V_per_m2": -10.7, "asymmetry": 0.25, "Vzz_axis": "at 85° to its shortest bond (to Sr)", "isotope": "127I", "quadrupole_coupling_size_MHz": 178, "highest_NQR_line_MHz": 52.7}, "I3": {"Vzz_1e21_V_per_m2": -6.83, "asymmetry": 0.41, "Vzz_axis": "towards a neighbouring K", "isotope": "127I", "quadrupole_coupling_size_MHz": 114, "highest_NQR_line_MHz": 33.0}}}, "ground_state": {"method": "r²SCAN+rVV10", "program": "dft", "energy_above_hull_meV_per_atom": 41, "magnetic_order": "none"}, "notes_on_the_results": {"notes": ["By Löwdin's projections, I1's p orbital along the axis of Vzz holds 1.82 electrons, and the two across it 1.80 each on average; I2's p orbital along the axis of Vzz holds 1.88 electrons, and the two across it 1.80 each on average; I3's p orbital along the axis of Vzz holds 1.87 electrons, and the two across it 1.82 each on average. These counts move charge from anions to cations, so they compare only between sites with like neighbours, and to about 0.03 electron. In our tests an imbalance of under 0.2 electron followed the gradient poorly."]}, "run_times": {"this_property": ["r²SCAN+rVV10 single point with electric field gradients (13 atoms, 72 k-points): 13 s on 16 vCPUs (AMD EPYC).", "r²SCAN+rVV10 single point (13 atoms, 72 k-points): 15 s on 16 vCPUs (AMD EPYC).", "Together these used 7.5 vCPU-minutes."]}}